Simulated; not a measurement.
{"film": "amorphous In–Zn oxide (In:Zn = 1:5)", "defect": "one added F", "series": "Added F atoms in amorphous In–Zn oxide (In:Zn = 1:5), from site to site", "method": "Plane-wave PAW DFT in our DFT code, at the one k-point (¼, ¼, ¼) and at the film's own fixed lattice. r²SCAN found the structures, with the middle of a smooth cutoff at 330 eV in the searches and then at 540 eV. HSE06, DD-PBE0 and HISS are single points at those structures, at 510 eV. DD-PBE0 has 1/ε∞ = 0.253 of exact exchange, by the film's calculated ε∞, and HISS is a double range-separated hybrid. An even number of electrons was relaxed without spin, and then tested for a lower magnetic state in r²SCAN, but not in the hybrids. \"HSE06, relaxed\" is no single point, but has each structure converged again in HSE06. At each charge DFT relaxed starting structures about the site. Where a first round of those gave a form of the wanted sort, with an even number of electrons, a learned potential proposed more. The lowest form of that sort was taken, which needn't be the lowest in the cell. Where hops were searched, it then settled, step by step, into any lower minimum that it reaches with its charge kept, either over less than 0.2 eV or, if that minimum is no hop away, by a way no higher than its lowest hop. The film wasn't annealed about it. Only the ion F⁻ was searched, between the film's atoms or in the place of an O that it pushes out. The first starts lay within about 3.5 Å of the chosen O, and were followed wherever they relaxed to. A formation energy has the Fermi level at the same method's conduction edge, counts F from ½F₂ at rest, and has Kumagai and Oba's correction for a charge's images. The edges are from a 2×2×2 mesh through Γ. Electrons that spread over more than a quarter of the atoms are the band's, and give no value. Atoms' charges and spins, lengths and harmonic wavenumbers are r²SCAN's, the last with all but the defect's own atoms held. A free energy adds the ideal gases, those atoms' modes and an O₂'s spin states, less the chosen O's three modes for each O of the film that those atoms include or replace, and no other change in the film's vibrations or edges. To see whether the glass itself had relaxed, each of r²SCAN's forms was undone and relaxed, which can miss a gain. A form one hop away wasn't, and may include one. It's the end of a hop that was recorded, and others may end lower. In, Ga and Zn count as bonded to O, F or N within 2.65, 2.35 and 2.5 Å, and to Cl within 0.35 more. Two anions are bonded within 2.1 Å, or 2.3 with Cl. A metal's count of O leaves out an added O₂. Its bond to O is broken or made if it passes that length by 0.15 Å on both sides. Coordinates are in Å from the middle of the defect's anions, or from the O that has most of a lone hole, as are a form's distances to the chosen site and to other forms. The film's change leaves out any atom that is added or taken out, with its bonds.", "film's_making": "The film is modelled by 6 cubic, periodic and stoichiometric cells of 150 atoms, with no surface and no hydrogen of their own. A learned potential cooled each from a melt, at 30 K/ps from 1,900 to 700 K, at no pressure. Most compositions were cooled more slowly, but those like this one then tend to crystallise. 2 more of this film's cells were dropped for beginning to crystallise. r²SCAN relaxed the cells to zero pressure, though a cube keeps a shear stress of about 1 GPa, and aged them: it put a vacancy (neutral, and +2) or a proton at each O, or a hydride beside each metal atom, relaxed, undid that and relaxed again, and kept any form that was over 0.04 eV lower with no O–O or metal–metal bond. A wider search can still find lower ones. A sputtered or ALD film isn't made so, and its structure may differ.", "known_errors": "At 30 sites of ten such defects in three compositions, r²SCAN's search was repeated with up to twice the starts and other random shakes. Of their 55 forms, 51 kept their energy within 0.05 eV. The other four differed by 0.3 to 0.5 eV (20 to 35% of r²SCAN's mean gap), two each way, so a search can miss a lower form. In cells four times as large, relaxed again in r²SCAN at the lower cutoff and with no new search, 55 formation energies moved by 0.13 eV, and 39 levels by 0.12 (root mean squares; both about 9% of that gap). Those of charged added O, of two holes and of two trapped electrons moved by up to 0.5. At the same structures, 16 r²SCAN levels differed in VASP by 0.04 eV, and 47 formation energies by 0.08 (root mean squares; 3 and 6% of that gap).", "lab_check": "No energy or level of this defect in an amorphous film was compared with a measurement, so those and their trends with composition are unchecked. In crystals, the enthalpies of making ZnF₂ and GaF₃ from their metals' oxides and F₂, with O₂ given off, were compared with measured ones, at 298 K and with r²SCAN's harmonic modes. HSE06's were 2.5% off (0.05 eV for each F; a root mean square), within our bar of 0.2 eV, r²SCAN's and DD-PBE0's 3%, and HISS's 6%. HSE06's gap of amorphous InGaZnO₄ is 21% under measured ones, and DD-PBE0's and HISS's are 8 to 9% over.", "cell": {"atoms": "In12 Zn60 O78", "side_Å": 12.24, "film's_density_g/cm³": 5.92}, "site": "cell 2, site 94, an O that was chosen at random, apart from its cell's others", "cell's_gap_eV": {"r²SCAN": 0.86, "HSE06": 1.95, "DD-PBE0": 2.67, "HISS": 2.81, "HSE06, relaxed": 1.99}, "calculated_static_permittivity_in_the_correction": 12.1, "charges": [{"charge": "−1", "starting_structures": "54", "it_is": "a fluoride ion", "its_anions": [{"atom": "F", "its_metals_(and_how_many_O_each_has)": "Zn at 2.07 Å (4 O), Zn at 2.10 Å (4 O), Zn at 2.31 Å (4 O)", "Bader_charge_e": -0.81}], "from_the_chosen_site_Å": 5.1, "film's_change": {"furthest_move": "O by 0.33 Å"}, "atoms_within_3.5_Å_xyz": "F 0.00 0.00 0.00; Zn -0.96 0.49 -1.77; Zn 2.08 -0.31 -0.06; Zn -0.28 -2.27 -0.34; O 1.80 1.47 0.96; O -2.53 0.47 -0.59; O -0.85 -1.46 -2.06; O 1.59 -2.18 0.16; O 0.82 1.72 -2.11; In 0.67 2.77 -0.28; O -1.22 -2.18 1.44; Zn 0.48 1.60 2.47; O -0.71 2.66 1.31; In -2.82 -1.16 0.68; Zn -2.41 1.83 1.03; O 2.41 -0.63 -2.27; Zn -0.37 -1.56 3.11", "its_own_atoms'_wavenumbers_cm⁻¹": [358, 240, 210], "formation_energy_eV": {"r²SCAN": -2.56, "HSE06": -2.5, "DD-PBE0": -2.83, "HISS": -3.12, "HSE06, relaxed": -2.51}, "of_which_the_images'_correction_in_r²SCAN_eV": 0.13, "to_add_for_a_free_energy_eV": {"against": "1 bar of F₂", "100 °C": 0.32, "250 °C": 0.44}}], "note_on_the_runs": "A run of rough relaxations has up to four, with the time of all and the steps of the longest.", "run_times": ["rough r²SCAN relaxations of a search, in our DFT code, 17 runs (150 to 151 atoms): 68 to 1,565 s each on 4 vCPUs (AMD EPYC, Intel Xeon).", "relaxations with a learned potential, and not DFT (151 atoms): 5 s on one shared H100.", "r²SCAN relaxation and single point, in our DFT code, 2 runs (150 to 151 atoms): 249 to 532 s each on 8 vCPUs (Intel Xeon).", "single points in HSE06, DD-PBE0, HISS, with the search for lower states, in our DFT code, 2 runs (150 to 151 atoms): 35 to 47 s each on one H100.", "HSE06 relaxation and single point, in our DFT code, 2 runs (150 to 151 atoms): 21 to 25 s each on one H100.", "r²SCAN force constants by finite differences, in our DFT code, 2 runs (150 to 151 atoms): 228 to 311 s each on 8 vCPUs (Intel Xeon).", "the molecule F₂ in each method, with its modes, in our DFT code (2 atoms): 143 s on 8 vCPUs (AMD EPYC).", "single points in r²SCAN, HSE06, DD-PBE0, HISS, with the search for lower states, in our DFT code (150 atoms): 101 s on one H100.", "single points in HSE06, with the search for lower states, in our DFT code (150 atoms): 36 s on one H100."]}